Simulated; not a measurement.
{"formula": "Sr2IrZn2", "space_group": "C2/m", "property": "relaxed structure and formation energy", "method": {"name": "r²SCAN", "program": "our DFT code", "known_error": "On alloys and other crystals with few anions or none in our tests, it missed measured formation enthalpies by 0.05 eV per atom and volumes by 1.5% on average. Its competing phases and elements may have used any of our builds. Put on one zero, their energies agreed within 0.13 meV per atom in nine of ten, but about one magnetic run in fifty ended in another state."}, "notes": ["A learned potential took the relaxation's first steps, and DFT finished it. No distortion of lower symmetry was looked for, except any that an order of spins or orbitals brings, so the crystal may be unstable against one.", "The values with spin–orbit coupling rest on a further run, with no atom moved. All the others leave it out. In our tests on six compounds, our DFT code and VASP differed by 0.01 eV per atom on average in the coupling's effect on the formation energy.", "The hull is built from a list of measured and predicted phases of these elements, in the same method. Most of those were relaxed by a learned potential and then loosely by DFT, which in a few left the potential's cell as it was.", "In our tests the cohesive energies of 22 transition metals missed by 0.4 eV per atom on average, and a compound carries its elements' errors in proportion.", "The states at the Fermi level are averaged over about 0.1 eV.", "A label such as Sr1 counts that element's sites, in the structure's order.", "The formation energy is relative to fcc Sr (ferromagnetic in r²SCAN, unlike the real metal; the moments lower that metal by about 8 meV per Sr atom), fcc Ir and hcp Zn."], "structure": {"cell": {"a": 11.619, "b": 4.227, "c": 11.732, "beta": 114.59}, "sites": [["Sr", "4i", 0.0934, 0, 0.3822], ["Sr", "4i", 0.2969, 0, 0.8705], ["Ir", "4i", 0.4301, 0, 0.1884], ["Zn", "4i", 0.0349, 0, 0.9081], ["Zn", "4i", 0.3806, 0, 0.3718]], "relaxed_in": "r²SCAN", "before_relaxation": {"source": "a calculated one from the Alexandria database", "space_group": "C2/m", "cell": {"a": 11.639, "b": 4.289, "c": 11.847, "beta": 115.06}, "sites": [["Sr", "4i", 0.0932, 0, 0.381], ["Sr", "4i", 0.297, 0, 0.8692], ["Ir", "4i", 0.4295, 0, 0.1878], ["Zn", "4i", 0.0368, 0, 0.9094], ["Zn", "4i", 0.3825, 0, 0.3744]]}}, "values": {"formation_energy_eV_per_atom": -0.304, "energy_above_hull_meV_per_atom": 33, "cohesive_energy_eV_per_atom": 3.04, "band_gap_eV": 0.0, "states_at_fermi_level_per_eV_per_atom": 0.46, "unenhanced_sommerfeld_coefficient_mJ_per_K2_per_mol_of_atoms": 1.09, "density_g_per_cm3": 6.32, "volume_Å3_per_atom": 26.2, "magnetic_order": "none", "formation_energy_with_spin_orbit_eV_per_atom": -0.29, "band_gap_with_spin_orbit_eV": 0.0, "states_at_fermi_level_with_spin_orbit_per_eV_per_atom": 0.48, "dimensions_of_bonding": 3, "is_polar": false, "nearest_neighbours_Å": {"Ir–Zn": 2.45, "Sr–Zn": 3.1, "Sr–Ir": 3.11}, "neighbours": {"Sr1": "6 Zn at 3.10 to 3.49 Å and 2 Ir at 3.11 Å", "Sr2": "4 Ir (2 at 3.22, 1 at 3.39 and 1 at 3.52 Å) and 7 Zn at 3.25 to 3.45 Å", "Ir": "3 Zn (1 at 2.45 and 2 at 2.51 Å) and 6 Sr at 3.11 to 3.52 Å", "Zn1": "2 Ir at 2.51 Å, 1 Zn at 2.60 Å and 6 Sr at 3.10 to 3.36 Å", "Zn2": "1 Ir at 2.45 Å, 1 Zn at 3.13 Å and 7 Sr at 3.22 to 3.49 Å"}, "lowest_mixture_of_other_formulas": [{"formula": "Sr3IrZn2", "space_group": "Pnma", "share_of_atoms": 0.48, "formation_energy_eV_per_atom": -0.308, "structure_is_from": "Alexandria"}, {"formula": "Sr3Ir2Zn3", "space_group": "Cmcm", "share_of_atoms": 0.32, "formation_energy_eV_per_atom": -0.355, "structure_is_from": "Alexandria"}, {"formula": "SrIrZn3", "space_group": "P4/nmm", "share_of_atoms": 0.2, "formation_energy_eV_per_atom": -0.379, "structure_is_from": "OQMD"}], "energy_above_that_mixture_meV_per_atom": 33}, "notes_on_the_results": {"notes": ["Another structure of this formula, one from Alexandria in space group C2/m too but with its atoms arranged differently, lies 27 meV per atom below the crystal. That structure has a formation energy of −0.331 eV per atom and 25.4 Å³ per atom, and is listed with 10 atoms in its primitive cell. On its own mesh of k-points, that structure's gap is zero in r²SCAN.", "No lower state came from starting with parallel spins."]}, "run_times": {"relaxation_and_ground_state": ["The learned potential PET-MAD, first guess at the structure, which DFT may not use (10 atoms): 10 s on 4 vCPUs (Intel Xeon).", "Our DFT code, r²SCAN single point, 2 runs (10 atoms): 7 s (135 k-points, light settings) and 31 s (40 k-points, spin-polarised) on 4 vCPUs.", "Our DFT code, r²SCAN single point, 3 runs (10 atoms): from 12 s to 15 s (both of those: 135 k-points, spin-polarised, light settings) on 16 vCPUs (Intel Xeon), summing to 42 s.", "Our DFT code, r²SCAN relaxation (10 atoms, 180 k-points, 6 steps): 13 s on 16 vCPUs (Intel Xeon).", "Our DFT code, r²SCAN single point with band energies (10 atoms, 200 k-points, bands at 278 k-points): 24 s on 16 vCPUs (Intel Xeon).", "Our DFT code, r²SCAN single point with density of states (10 atoms, 100 k-points, 800-point k-mesh for the density of states): 19 s on 16 vCPUs (Intel Xeon).", "Our DFT code, r²SCAN+SOC single point with density of states (10 atoms, 100 k-points, 800-point k-mesh for the density of states): 74 s on 16 vCPUs (Intel Xeon).", "Together these used 49 vCPU-minutes."]}}